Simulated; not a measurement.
{"formula": "CrMn3Co4", "space_group": "I4/mmm", "property": "relaxed structure and formation energy", "method": {"name": "r²SCAN", "program": "dft", "known_error": "On magnetic metals in our tests, it missed measured formation enthalpies by 0.08 eV per atom and volumes by 2% on average. Its competing phases and elements may have used any of our builds. Put on one zero, their energies agreed within 0.13 meV per atom in nine of ten, but about one magnetic run in fifty ended in another state."}, "notes": ["A learned potential took the relaxation's first steps, and DFT finished it. No distortion of lower symmetry was looked for, except any that an order of spins or orbitals brings, so the crystal may be unstable against one.", "The hull is built from a list of measured and predicted phases of these elements, in the same method. Most of those were relaxed by a learned potential and then loosely by DFT, which in a few left the potential's cell as it was.", "In our tests the cohesive energies of 22 transition metals missed by 0.4 eV per atom on average, and a compound carries its elements' errors in proportion.", "The states at the Fermi level are averaged over about 0.1 eV.", "A label such as Mn1 counts that element's sites, in the structure's order.", "Our list of phases has no other structure of this formula, so none was compared.", "r²SCAN puts the magnetic metals Cr, Fe and Co too low in energy beside many of their compounds, so one that has been made can seem unstable, most of all where that element is among its competing phases. In our tests, the formation energies of CoSb, Co₂P, Zr₂Co, HfCo₂, FeGe, FeSi and Cr₃Si lay about 0.1 to 0.2 eV per atom above measured ones, but those of Pt's alloys with Cr or Fe (CrPt₃, FePt, FePt₃ and Fe₃Pt) lay about as far below.", "r²SCAN can give a metal moments that are too large, or that the real one lacks, and can choose the wrong order.", "r²SCAN's large moments on Mn made several metals' volumes over 5% too large in our tests."], "values": {"formation_energy_eV_per_atom": -0.056, "energy_above_hull_meV_per_atom": 95, "cohesive_energy_eV_per_atom": 4.07, "band_gap_eV": 0.0, "states_at_fermi_level_per_eV_per_atom": 0.49, "unenhanced_sommerfeld_coefficient_mJ_per_K2_per_mol_of_atoms": 1.14, "density_g_per_cm3": 7.92, "volume_Å3_per_atom": 11.87, "magnetic_order": "ferrimagnetic", "kind_of_order_is_decided_in_this_method": true, "net_moment_μB_per_formula_unit": 12.9, "dimensions_of_bonding": 3, "is_polar": false, "nearest_neighbours_Å": {"Cr–Co": 2.48, "Mn–Co": 2.48}, "neighbours": {"Cr": "8 Co at 2.48 Å and 6 Mn (4 at 2.86 and 2 at 2.92 Å)", "Mn1": "8 Co at 2.48 Å, 4 Cr at 2.86 Å and 2 Mn at 2.89 Å", "Mn2": "8 Co (4 at 2.49 and 4 at 2.51 Å), 5 Mn (4 at 2.86 and 1 at 2.89 Å) and 1 Cr at 2.92 Å", "Co": "2 Cr at 2.48 Å, 6 Mn (2 at 2.48, 2 at 2.49 and 2 at 2.51 Å) and 6 Co (5 at 2.86 and 1 at 2.94 Å)"}, "lowest_mixture_of_other_formulas": [{"formula": "MnCo2", "space_group": "Cmmm", "share_of_atoms": 0.625, "formation_energy_eV_per_atom": -0.151, "structure_is_from": "our own calculations"}, {"formula": "Mn2Co", "space_group": "I4/mmm", "share_of_atoms": 0.25, "formation_energy_eV_per_atom": -0.227, "structure_is_from": "our own calculations"}, {"formula": "Cr", "share_of_atoms": 0.125}], "energy_above_that_mixture_meV_per_atom": 95}, "structure": {"cell": {"a": 4.043, "c": 11.613}, "sites": [["Cr", "2a", 0, 0, 0], ["Mn", "2b", 0, 0, 0.5], ["Mn", "4e", 0, 0, 0.2512], ["Co", "8g", 0, 0.5, 0.1233]], "relaxed_in": "r²SCAN", "before_relaxation": {"source": "a calculated one from the Alexandria database", "space_group": "I4/mmm", "cell": {"a": 4.037, "c": 11.425}, "sites": [["Cr", "2a", 0, 0, 0], ["Mn", "2b", 0, 0, 0.5], ["Mn", "4e", 0, 0, 0.2495], ["Co", "8g", 0, 0.5, 0.1224]]}}, "notes_on_the_results": {"notes": ["The formation energy is relative to antiferromagnetic bcc Cr, antiferromagnetic δ-Mn (lower in r²SCAN than its usual form) and ferromagnetic fcc Co (lower in r²SCAN than its usual form)."]}, "run_times": {"relaxation_and_ground_state": ["The learned potential PET-OMat, first guess at the structure, which DFT may not use (8 atoms): 7 s on 4 vCPUs (Intel Xeon).", "r²SCAN single point, 59 runs (spin-polarised): from 11 s (8 atoms, 100 k-points) to 98 s (8 atoms, 864 k-points) on 4 vCPUs, summing to 28 min.", "r²SCAN single point, 13 runs (16 atoms, 256 k-points, spin-polarised, light settings): 11 to 18 s each on 16 vCPUs (AMD EPYC), summing to 3.1 min.", "r²SCAN relaxation, 5 runs (spin-polarised): from 11 s (8 atoms, 400 k-points, 6 steps) to 97 s (16 atoms, 200 k-points, 13 steps) on 16 vCPUs (AMD EPYC), summing to 2.6 min.", "r²SCAN single point (8 atoms, 400 k-points, spin-polarised, light settings): 4.0 min on 4 vCPUs (AMD EPYC).", "r²SCAN single point with band energies (8 atoms, 864 k-points, bands at 187 k-points, spin-polarised): 16 s on 16 vCPUs (AMD EPYC).", "Together these used 3.8 vCPU-hours."]}}